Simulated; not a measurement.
{"formula": "NaSr3Gd(PO4)3F", "space_group": "P-3", "property": "band gap", "method": {"name": "HSE06, without phonons or spin–orbit coupling", "program": "dft", "known_error": "In our tests on 19 crystals other than halides to which it gave over 6 eV, HSE06 missed the measured gap, mostly an edge of absorption, by 0.65 eV on average, and was usually too narrow."}, "notes": ["The least direct gap is taken within one spin.", "HSE06's band edges were sought on its k-mesh, at points where the ground state's bands lie at or near their edges, and where its own levels pointed to a narrower gap. So a place that symmetry doesn't fix is usually taken from those bands, and is only rough.", "HSE06 with spin–orbit coupling isn't set up here for magnets.", "Coordinates of k are in the reciprocal axes of the conventional cell.", "The remaining notes are on the crystal's structure and ground state.", "r²SCAN can choose the wrong magnetic order, or give one to a crystal that really has none."], "caution": "The crystal's structure or ground state is in some doubt; see the notes after the results.", "values": {"band_gap_eV": 7.26, "gap_type": "indirect, but nearly direct", "valence_top_at": "near k = (0.62, −0.35, 0.18)", "conduction_bottom_at": "Γ", "least_direct_gap_eV": 7.29, "least_direct_gap_at": "Γ", "band_gap_with_spin_orbit_eV": null}, "structure": {"cell": {"a": 9.553, "c": 7.138}, "sites": [["Na", "2d", "1/3", "2/3", 0.0237], ["Sr", "6g", 0.022, 0.2593, 0.2397], ["Gd", "2d", "1/3", "2/3", 0.5239], ["P", "6g", 0.0308, 0.4058, 0.7413], ["O", "6g", 0.0463, 0.3032, 0.8962], ["O", "6g", 0.1058, 0.3799, 0.5608], ["O", "6g", 0.1309, 0.5889, 0.7797], ["O", "6g", 0.1494, 0.6481, 0.2828], ["F", "2c", 0, 0, 0.2893]], "relaxed_in": "r²SCAN", "starting_structure": "a calculated one from the Materials Project"}, "ground_state": {"method": "r²SCAN", "program": "dft", "energy_above_hull_meV_per_atom": 0, "band_gap_eV": 4.94, "magnetic_order": "ferromagnetic", "kind_of_order_is_decided_in_this_method": false}, "notes_on_the_results": {"notes": ["Both edges belong to the majority spin.", "The remaining notes are on the crystal's structure and ground state.", "The magnetic order is undecided, since the lowest states are too close to rank with confidence."]}, "run_times": {"this_property": ["HSE06 single point with band energies (42 atoms, 9 k-points, bands at 4 k-points, spin-polarised): 96 s on 16 vCPUs (AMD EPYC)."]}}